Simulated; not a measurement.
{"formula": "SrSn5", "space_group": "Immm", "property": "orbital make-up of the electronic states", "method": {"name": "r²SCAN, with Löwdin's projections of the states", "program": "our DFT code", "known_error": "In our tests on 61 crystals, our DFT code and VASP agreed within 0.05 eV on a centre and 1 point on a share nine times in ten, but another choice of orbitals often changes a share by 10 to 60% of itself, and typically moves a centre by 0.1 eV, or by 0.3 for an early metal's d and 0.7 for a metal's p."}, "notes": ["Our DFT code projects the states on free atoms' orbitals, made orthogonal by Löwdin's method, and our own script averages over energy, so counts and shares are approximate.", "A shell's centre is the mean energy of the middle 80% of its filled states, over all its element's atoms, and its marks are the means around their 10% and 90% points. Its count includes its share of the bonds, so a formally empty shell has one too.", "Energies are from the Fermi level, and states are counted down to −17 eV. A shell may have gaps between its marks, so its centre is a mean and needn't be a level. Weight in a distant band can pull a mark far out, and the centre too.", "Densities of states are of both spins, and are converged to about 5%, except beside narrow peaks and in dips. Those at the Fermi level are averaged over about 0.1 eV, so beside a steep edge they take in its tail.", "The rest of the states lies in shells that aren't named, such as most elements' outer s, or in no orbital, as between the atoms. Most metals' empty p shells aren't projected on, so their neighbours' counts and shares take in part of that weight.", "The empty d shell of Sr is projected on for the shares, and not for the counts.", "The d shell of Sr is wide enough to take in part of the neighbours' states, so its weight at the Fermi level can be too high.", "These states are calculated without spin–orbit coupling, which would split Sn 5p.", "The remaining notes are on the crystal's structure and ground state.", "r²SCAN puts grey tin, the reference for Sn, about 0.1 eV per atom too far below white tin, the metal (against the real difference in Mehl et al., arXiv:2010.07168). So a metal's formation energy can be about 0.1 eV too high for each Sn atom, as our fit to measured intermetallics also finds, with a wide scatter. That changes its energy above the hull only where elemental Sn is a competing phase."], "caution": "The crystal's structure or ground state is in some doubt; see the notes after the results.", "structure": {"cell": {"a": 4.521, "b": 7.132, "c": 11.007}, "sites": [["Sr", "2a", 0, 0, 0], ["Sn", "2d", 0.5, 0, 0.5], ["Sn", "8l", 0, 0.2064, 0.3354]], "relaxed_in": "r²SCAN", "starting_structure": "a calculated one from the Alexandria database"}, "values": {"filled_shells": {"Sn 5s": {"electrons_per_atom": 1.6, "centre_eV": -6.9, "lower_mark_eV": -9.9, "upper_mark_eV": -2.4}, "Sn 5p": {"electrons_per_atom": 2.6, "centre_eV": -2.82, "lower_mark_eV": -7.7, "upper_mark_eV": -0.6}}, "states_at_the_fermi_level_per_eV_per_atom": 0.4, "mean_states_per_eV_per_atom_in_ranges_from_the_fermi_level": {"−1.5 to 0 eV": 0.49, "−0.3 to 0 eV": 0.46, "0 to 0.3 eV": 0.42, "0 to 1.5 eV": 0.44}, "shares_at_the_fermi_level_percent": {"Sn 5p": 71, "Sn 5s": 14, "Sr 4d": 12, "the rest": 3}, "states_at_the_fermi_level_per_eV_per_atom_of_its_element": {"Sr 4d": 0.28, "Sn 5s": 0.068, "Sn 5p": 0.34}}, "ground_state": {"method": "r²SCAN", "program": "our DFT code", "energy_above_hull_meV_per_atom": 70, "magnetic_order": "none"}, "notes_on_the_results": {"notes": ["Within 1.5 eV of the Fermi level the density of states, per eV and atom and averaged over about 0.1 eV, is highest (0.69) at the lower end of that range. Within 1.5 eV of the Fermi level it is lowest (0.38) at +0.70 eV.", "The remaining notes are on the crystal's structure and ground state.", "Learned potentials relaxed some other structures of this formula and put them higher, and DFT didn't calculate them, so one may still be lower."]}, "run_times": {"this_property": ["Our DFT code, r²SCAN single point with density of states, 2 runs (6 atoms, 9×9×9 k-mesh, 17×17×17 k-mesh for the density of states): 34 to 41 s each on 16 vCPUs (AMD EPYC).", "Of these, the runs added for the analysis of the shells (methods run: r²SCAN) used 9.1 vCPU-minutes.", "Of these, the runs added for the analysis of the Fermi level (methods run: r²SCAN) used 11 vCPU-minutes.", "A calculation may also rest on runs that weren't added for it."]}}